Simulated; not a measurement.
{"formula": "HfNi12Zn3", "space_group": "P4/mmm", "property": "relaxed structure and formation energy", "method": {"name": "r²SCAN", "program": "dft", "known_error": "On magnetic metals in our tests, it missed measured formation enthalpies by 0.08 eV per atom and volumes by 2% on average. Its competing phases and elements may have used any of our builds. Put on one zero, their energies agreed within 0.13 meV per atom in nine of ten, but about one magnetic run in fifty ended in another state."}, "notes": ["A learned potential took the relaxation's first steps, and DFT finished it. No distortion of lower symmetry was looked for, except any that an order of spins or orbitals brings, so the crystal may be unstable against one.", "The values with spin–orbit coupling rest on a further run, with no atom moved and the spins started along c. All the others leave it out.", "The hull is built from a list of measured and predicted phases of these elements, in the same method. Most of those were relaxed by a learned potential and then loosely by DFT, which in a few left the potential's cell as it was.", "In our tests the cohesive energies of 22 transition metals missed by 0.4 eV per atom on average, and a compound carries its elements' errors in proportion.", "The states at the Fermi level are averaged over about 0.1 eV.", "A label such as Ni1 counts that element's sites, in the structure's order.", "The formation energy is relative to hcp Hf, ferromagnetic fcc Ni and hcp Zn.", "Our list of phases has no other structure of this formula, so none was compared.", "r²SCAN can give a metal moments that are too large, or that the real one lacks, and can choose the wrong order."], "caution": "Some of these results are doubtful; see the notes after them.", "structure": {"cell": {"a": 3.6, "c": 14.099}, "sites": [["Hf", "1a", 0, 0, 0], ["Ni", "1c", 0.5, 0.5, 0], ["Ni", "1d", 0.5, 0.5, 0.5], ["Ni", "2h", 0.5, 0.5, 0.2558], ["Ni", "4i", 0, 0.5, 0.1345], ["Ni", "4i", 0, 0.5, 0.378], ["Zn", "1b", 0, 0, 0.5], ["Zn", "2g", 0, 0, 0.2569]], "relaxed_in": "r²SCAN", "before_relaxation": {"source": "a calculated one, made by putting other elements into a structure from the Materials Project or the Crystallography Open Database and relaxing it with the learned potential PET-OMat", "space_group": "P4/mmm", "cell": {"a": 3.626, "c": 14.291}, "sites": [["Hf", "1a", 0, 0, 0], ["Ni", "1c", 0.5, 0.5, 0], ["Ni", "1d", 0.5, 0.5, 0.5], ["Ni", "2h", 0.5, 0.5, 0.2552], ["Ni", "4i", 0, 0.5, 0.1335], ["Ni", "4i", 0, 0.5, 0.378], ["Zn", "1b", 0, 0, 0.5], ["Zn", "2g", 0, 0, 0.2562]]}}, "values": {"formation_energy_eV_per_atom": -0.196, "energy_above_hull_meV_per_atom": 23, "cohesive_energy_eV_per_atom": 4.36, "band_gap_eV": 0.0, "states_at_fermi_level_per_eV_per_atom": 0.63, "unenhanced_sommerfeld_coefficient_mJ_per_K2_per_mol_of_atoms": 1.48, "density_g_per_cm3": 9.8, "volume_Å3_per_atom": 11.42, "magnetic_order": "ferromagnetic", "kind_of_order_is_decided_in_this_method": false, "net_moment_μB_per_formula_unit": 4.44, "formation_energy_with_spin_orbit_eV_per_atom": -0.198, "band_gap_with_spin_orbit_eV": 0.0, "states_at_fermi_level_with_spin_orbit_per_eV_per_atom": 0.64, "dimensions_of_bonding": 3, "is_polar": false, "nearest_neighbours_Å": {"Ni–Ni": 2.48, "Ni–Zn": 2.48, "Hf–Ni": 2.55}, "neighbours": {"Hf": "12 Ni (4 at 2.55 and 8 at 2.61 Å) [cuboctahedron]", "Ni1": "4 Hf at 2.55 Å and 8 Ni at 2.61 Å [cuboctahedron]", "Ni2 and Ni3": "8 Ni at 2.48 to 2.49 Å and 4 Zn at 2.55 Å [cuboctahedron]", "Ni4": "8 Ni (2 at 2.48, 4 at 2.55 and 2 at 2.61 Å), 2 Zn at 2.49 Å and 2 Hf at 2.61 Å [cuboctahedron]", "Ni5": "4 Zn (2 at 2.48 and 2 at 2.49 Å) and 8 Ni (4 at 2.49 and 4 at 2.55 Å) [cuboctahedron]", "Zn1 and Zn2": "12 Ni at 2.48 to 2.55 Å [cuboctahedron]"}, "shortest_distances_of_other_pairs_Å": {"Zn–Zn": 3.43, "Hf–Hf": 3.6, "Hf–Zn": 3.62}, "lowest_mixture_of_other_formulas": [{"formula": "NiZn", "space_group": "P4/mmm", "share_of_atoms": 0.375, "formation_energy_eV_per_atom": -0.254, "structure_is_from": "the Materials Project"}, {"formula": "Ni", "share_of_atoms": 0.375}, {"formula": "HfNi3", "space_group": "R-3m", "share_of_atoms": 0.25, "formation_energy_eV_per_atom": -0.498, "structure_is_from": "the Materials Project"}], "energy_above_that_mixture_meV_per_atom": 23}, "notes_on_the_results": {"notes": ["The magnetic order is undecided, since the lowest states are too close to rank with confidence."]}, "run_times": {"relaxation_and_ground_state": ["The learned potential PET-OMat, first guess at the structure, which DFT may not use (16 atoms): 8 s on 4 vCPUs (AMD EPYC).", "r²SCAN single point, 13 runs (16 atoms): from 27 s (196 k-points, light settings) to 1.9 min (196 k-points, spin-polarised, light settings) on 4 vCPUs (Intel Xeon), summing to 13 min.", "r²SCAN single point, 15 runs (spin-polarised): from 17 s (32 atoms, 98 k-points, light settings) to 5.2 min (32 atoms, 648 k-points) on 16 vCPUs, summing to 16 min.", "r²SCAN relaxation (16 atoms, 200 k-points, spin-polarised, 5 steps): 26 s on 16 vCPUs (Intel Xeon).", "r²SCAN single point, 14 runs (32 atoms, 100 k-points, spin-polarised, light settings): 2.3 to 21 min each on 16 vCPUs, summing to 2.0 h.", "r²SCAN single point, with its SCF unconverged, 4 runs (32 atoms, 100 k-points, spin-polarised, light settings): 3.9 to 6.8 min each on 16 vCPUs (Intel Xeon), summing to 21 min.", "r²SCAN single point with band energies (16 atoms, 1,296 k-points, bands at 141 k-points, spin-polarised): 2.2 min on 16 vCPUs (Intel Xeon).", "r²SCAN single point with density of states (16 atoms, 98 k-points, 784-point k-mesh for the density of states, spin-polarised): 33 s on 16 vCPUs (Intel Xeon).", "r²SCAN+SOC single point with density of states (16 atoms, 98 k-points, 784-point k-mesh for the density of states): 45 s on 16 vCPUs (AMD EPYC).", "Together these used 44 vCPU-hours."]}}